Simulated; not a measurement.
{"formula": "Y3ZrCu4", "space_group": "P4/mmm", "property": "a calculation that gave no result", "of": {"calculation": "magnetocrystalline anisotropy", "settings": {"functional": "r2SCAN", "self-consistent": false}}, "method": {"name": "magnetocrystalline anisotropy, for the crystal as relaxed in r²SCAN", "program": "dft"}, "caution": "The crystal's structure or ground state is in some doubt; see the notes after the results.", "structure": {"cell": {"a": 3.407, "c": 13.689}, "sites": [["Y", "1a", 0, 0, 0], ["Y", "2g", 0, 0, 0.2558], ["Zr", "1b", 0, 0, 0.5], ["Cu", "2h", 0.5, 0.5, 0.1259], ["Cu", "2h", 0.5, 0.5, 0.3967]], "relaxed_in": "r²SCAN", "starting_structure": "a calculated one from the Alexandria database"}, "ground_state": {"method": "r²SCAN", "program": "dft", "energy_above_hull_meV_per_atom": 41, "magnetic_order": "ferromagnetic", "kind_of_order_is_decided_in_this_method": false}, "notes_on_the_results": {"notes": ["The anisotropy is not settled, since the spins' response to spin–orbit coupling could not be solved.", "The remaining notes are on the crystal's structure and ground state.", "The magnetic order is undecided, since the lowest states are too close to rank with confidence. DFT often gives a metal weak moments that the real one lacks, so this one's may not be real."]}, "run_times": {"this_calculation": ["r²SCAN single point with force-theorem magnetic anisotropy, stopped by an error (8 atoms, 363 k-points, spin-polarised): 32 s on 16 vCPUs (AMD EPYC)."]}}